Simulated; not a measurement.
{"step": "cyclo[C(CH2CH3)(SiI2)CHCHCHCH]* → (EtCp)* + SiI2*", "abbreviations": {"EtCp": "ethylcyclopentadienyl, C7H9"}, "face": "CoSi₂(111)", "about": "Part of a network of reactions for the thermal atomic layer deposition of CoSi2 on itself. The slab was cut from the crystal at rev-vdW-DF2's lattice (a = 5.349 Å), and is 10.7 Å thick, with its lowest 50% of atoms held and Si outermost. In rev-vdW-DF2 it had the lowest surface energy of 18 endings of 9 low-index faces that aren't polar, each in its smallest cell, at chemical potentials midway between those of the film's equilibria with its two neighbouring solids. In rev-vdW-DF2's tests of this slab with Cl, CO and an adatom, a finer k-mesh than the energies' moved an energy of adsorption by up to 0.02 eV (1.6%), a wider cell (where the site was the same) by 0.01 eV (1.2%), and more held layers by 0.09 eV (7.5%), where the percentages are of those energies' mean size.", "method": "Plane-wave PAW DFT in our DFT code. rev-vdW-DF2 made the structures and vibrations, from starts that learned potentials proposed, and r²SCAN+rVV10, optB88-vdW and RPBE are single points on those structures. optB88-vdW is close kin to rev-vdW-DF2, so their agreement shows little, and RPBE has no dispersion, so it binds large fragments too weakly. A star marks what is adsorbed. Each fragment is alone in its cell on a clean face, where a film that grows is crowded and rough. Energies are electronic, with no zero-point energy unless they say so. The slab is Co48Si96, with its lowest 72 atoms held, in a cell of 1.49 nm² by 30 Å, with a dipole correction. Its k-mesh is 2×2 shifted for structures and 3×3 shifted for energies, which are extrapolated from a Gaussian smearing of 0.2 eV. Each energy had a search for lower electronic states. rev-vdW-DF2's also tested for a magnet, and the other methods have spin only where it found one. Wavenumbers are with the slab held still, so by the reduced mass the stretch of a bond to one of its atoms is too low, by up to about half where that atom is much the lighter. Reactants and products are each at their lowest found, and apart, from runs that aren't among those timed here. Atoms count as bonded within 1.22 times the sum of their covalent radii plus 0.1 Å, and hollows of different stacking aren't told apart.", "search": "The learned potential PET-MAD began 18 scans and 40 guesses with the bonds half made, and refined the lowest, which it also tried at 24 other places. Another learned potential climbed from 32 copies of the lowest tops. DFT tried 4 of the lowest paths, and a lower one may exist. Moves between sites and conformers are taken to be faster than the step. One calculator jumped between all these structures, which is the likely cause of any warning on its trajectory's energy.", "known_errors": ["Against 15 barriers of small molecules on Ru, Rh, Ir and NiAl, derived from measurements (three are those of functionals that match molecular beams, one of them RPBE), the mean absolute error was 0.41 eV (46% of the mean size) in rev-vdW-DF2, 0.50 (55%) in r²SCAN+rVV10, 0.35 (39%) in optB88-vdW and 0.16 (18%) in RPBE. On average rev-vdW-DF2 put the 7 from the gas 0.56 eV (77%) too low, the 5 splittings on the surface 0.29 eV (31%) too low and the 3 recombinations 0.28 eV (22%) too high. In rev-vdW-DF2, 29 differences between them of over 0.2 eV (0.87 on average) were 58% off, and 86% had the right sign. So rev-vdW-DF2 missed our pass mark (0.2 eV and 25%, with differences under 50% off and 85% right in sign). RPBE met it. Trends between faces are barely tested. No measured case had a halogen, a precursor or a large ligand, or was on Mo or a silicide.", "A random 162 steps were searched again on PET-MAD alone, about three times as hard and from another seed. In rev-vdW-DF2 its top was over 0.1 eV lower (about 14% of a typical barrier) in 24, and that much higher in 11. Only 10 of the lower ones were converged saddles that lead to the products, and those were at most 0.5 eV lower.", "As a test of the program alone, VASP made r²SCAN+rVV10 single points on the same structures for 1099 steps of smaller fragments without spin. Its barriers differed from our DFT code's by a mean 0.004 eV (0.6% of their mean size), and by at most 0.03."], "outcome": "The top is a saddle that was converged on DFT's forces, with a negative curvature along its mode. DFT relaxations from its two sides gave the structures before and after it. Those could stop at 0.05 eV/Å, so either may be a shelf and no true minimum.", "top_above_the_reactants_eV": {"rev-vdW-DF2": 0.68, "r²SCAN+rVV10": 0.72, "optB88-vdW": 0.67, "RPBE": 0.6, "range": "0.12 eV, 18% of their mean size (0.05 eV without RPBE)"}, "reaction_energy_eV": {"rev-vdW-DF2": -0.34, "r²SCAN+rVV10": -0.47, "optB88-vdW": -0.33, "RPBE": -0.57, "range": "0.24 eV, 56% of their mean size (0.14 eV without RPBE)", "signs": "agree"}, "rates": {"about": "By transition-state theory, at kT/h over the highest in free energy of the top and the two sides, with no tunnelling, diffusion or count of equivalent paths. Where two fragments meet, a constant is per site, and is to be multiplied by both coverages. The adsorbate's atoms vibrate harmonically on a rigid slab, with imaginary modes and those under 50 cm⁻¹ raised to that, which understates the entropy of what is loosely bound.", "°C": [200, 300, 400], "forward": {"rev-vdW-DF2_zero_point_change_to_the_top_eV": -0.04, "rev-vdW-DF2_prefactor_over_the_top_at_300_°C_per_s": "6.5e+12", "log10_rate_constant_per_s": {"rev-vdW-DF2": [6.0, 7.2, 8.1], "r²SCAN+rVV10": [5.6, 6.9, 7.8], "optB88-vdW": [6.1, 7.3, 8.1], "RPBE": [6.8, 7.9, 8.6], "range": [1.2, 1.0, 0.8], "range_without_RPBE": [0.5, 0.4, 0.3]}}, "backward": {"rev-vdW-DF2_zero_point_change_to_the_top_eV": -0.04, "rev-vdW-DF2_prefactor_over_the_top_at_300_°C_per_s": "2.2e+12", "log10_rate_constant_per_s": {"rev-vdW-DF2": [1.9, 3.8, 5.1], "r²SCAN+rVV10": [0.1, 2.3, 3.8], "optB88-vdW": [2.2, 4.0, 5.2], "RPBE": [0.3, 2.4, 3.9], "range": [2.1, 1.7, 1.4], "range_without_RPBE": [2.1, 1.7, 1.4]}}}, "in_rev-vdW-DF2": {"apart": {"cyclo[C(CH2CH3)(SiI2)CHCHCHCH]*": "Si to 1 Co and 3 Si; I to 1 Si; C to 1 Co; C to 1 Si", "(EtCp)*": "C to 1 Si; C to 1 Co and 1 Si (×2)", "SiI2*": "Si to 1 Co and 1 Si"}, "along_the_path": {"before": {"eV_against_the_top_on_the_structures_mesh": -0.67, "parting_C8–Si9_Å": 1.96, "bonded": "Si to 1 Co and 2 Si; I to 1 Si; C to 1 Co; C to 1 Si"}, "top": {"eV_against_the_top_on_the_structures_mesh": 0.0, "parting_C8–Si9_Å": 2.77, "bonded": "Si to 1 Co and 3 Si; C to 1 Si (×2); C to 1 Co and 1 Si"}, "after": {"eV_against_the_top_on_the_structures_mesh": -0.24, "parting_C8–Si9_Å": 3.58, "bonded": "Si to 1 Co and 1 Si; C to 1 Si (×2); C to 1 Co and 1 Si"}}, "at_the_top": {"bonds_to_the_slab_Å": {"Si9–Co(s)": [2.17], "Si9–Si(s)": [2.76, 2.91, 2.92], "C14–Si(s)": [2.01], "C16–Co(s)": [2.12], "C16–Si(s)": [2.21], "C18–Si(s)": [2.01]}, "own_bonds_Å": {"C1–C5": 1.54, "C5–C8": 1.51, "Si9–I10": 2.53, "Si9–I11": 2.58, "C8–C12": 1.38, "C12–C14": 1.47, "C14–C16": 1.55, "C8–C18": 1.5, "C16–C18": 1.54}, "bader_charge_e": -1.18, "bader_charges_e": {"C1": 0.03, "C5": 0.06, "C8": -0.09, "Si9": 0.82, "I10": -0.4, "I11": -0.36, "C12": -0.04, "C14": -0.48, "C16": -0.39, "C18": -0.5}, "work_function_eV": {"clean": 5.15, "with_it": 4.45}, "d_band_centre_of_the_bonded_atoms_when_clean_eV": -1.25, "largest_move_of_a_slab_atom_Å": 0.28, "wavenumbers_cm-1": "100i 14 31 39 59 65 72 99 108 124 135 154 164 222 272 293 324 365 378 428 500 590 616 714 771 794 827 872 915 939 979 989 1020 1023 1044 1051 1097 1140 1197 1228 1231 1290 1307 1356 1427 1442 1450 1462 2768 2939 2946 2950 2980 2998 3010 3024 3082", "structure_Å": "C1 0.00 0.00 5.15; H2 -0.98 -0.23 4.71; H3 0.08 -0.55 6.10; H4 0.03 1.08 5.36; C5 1.14 -0.41 4.20; H6 2.11 -0.15 4.65; H7 1.12 -1.50 4.08; C8 0.96 0.28 2.86; Si9 3.20 -0.91 1.75; I10 4.89 0.34 3.17; I11 3.11 -3.13 3.06; C12 1.18 1.63 2.69; H13 1.90 2.22 3.26; C14 0.23 2.24 1.75; H15 -0.27 3.13 2.17; C16 -0.74 1.09 1.39; H17 -1.67 1.24 2.00; C18 -0.04 -0.20 1.86; H19 -0.73 -0.98 2.21; Co(s) 3.03 -0.80 -0.41; Si(s) 0.76 -0.88 0.15; Si(s) 4.21 -2.76 -0.02; Si(s) 4.21 1.16 -0.03; Si(s) 0.93 3.00 0.03; Co(s) -0.25 1.07 -0.67; Si(s) -2.42 1.09 -0.05"}}, "notes": ["Whatever has over nine atoms other than H is in a wider cell than the rest. Each energy is taken against its own cell's clean slab."], "run_times": ["a search for a fragment's poses with the learned potential PET-MAD (163 atoms): 1,543 s on 16 vCPUs (AMD EPYC).", "a search for a step's saddles with the learned potential PET-MAD (163 atoms): 2,149 s on 16 vCPUs (AMD EPYC).", "rev-vdW-DF2 search for a saddle and its ends in our DFT code, with the learned potential PET-MAD choosing the steps, 2 runs (163 atoms): 1,828 to 2,385 s each on 16 vCPUs (AMD EPYC, Intel Xeon).", "rev-vdW-DF2 relaxation of a slab in our DFT code (144 atoms): 66 s on 16 vCPUs (AMD EPYC).", "rev-vdW-DF2 single point on a slab in our DFT code, with a search for lower electronic states, 3 runs (144 to 163 atoms): 41 to 651 s each on 16 vCPUs (AMD EPYC).", "r²SCAN+rVV10 single point on a slab in our DFT code, with a search for lower electronic states, 2 runs (144 to 163 atoms): 256 to 332 s each on 16 vCPUs (AMD EPYC).", "optB88-vdW single point on a slab in our DFT code, with a search for lower electronic states, 2 runs (144 to 163 atoms): 76 to 107 s each on 16 vCPUs (AMD EPYC).", "RPBE single point on a slab in our DFT code, with a search for lower electronic states, 2 runs (144 to 163 atoms): 65 to 150 s each on 16 vCPUs (AMD EPYC, Intel Xeon).", "searches for saddles and their ends with a learned potential, and not DFT (163 atoms): 53 s on one shared H100.", "rev-vdW-DF2 force constants of an adsorbate by finite differences in our DFT code, 4 runs (163 atoms): 798 to 2,666 s each on 16 vCPUs (AMD EPYC, Intel Xeon)."]}